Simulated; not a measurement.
{"formula": "Zr3Ni2PdAl3", "space_group": "P-62m", "property": "optical response and colour of a metal", "method": {"name": "r²SCAN", "program": "dft", "known_error": "In our tests on 21 metals, its reflectance near 633 nm missed the measured one by 4 percentage points in the median, but by 19 to 28 in copper, TiN and AuAl₂, and in an earlier test by 38 in VN."}, "notes": ["The spectrum is that of independent particles, without local fields or spin–orbit coupling. The free electrons' damping isn't calculated, but taken as 0.1 eV. The transitions between bands are smeared by 0.1 eV, and their lifetimes, which would smooth peaks and dips, are left out.", "A reflectance is a flat surface's at normal incidence, and the colour is that of its mirror reflection in daylight. They and ε are means over polarisations. The film is free-standing and has that mean ε, and the sunlight is AM1.5G. The sphere is far smaller than the wavelength, and a value for a range is a mean over photon energy.", "The lowest plasmon is taken as the first energy at which ε₁ rises through zero with an ε₂ under 2, or under 5 if that zero is sharp. The strongest peak of energy loss can lie far higher. Over 8 eV ε₁ often grazes zero, so the plasmon can be many eV wide, and another zero could have counted. Its energy hasn't been tested against measurement."], "caution": "Some of these results are doubtful; see the notes after them.", "structure": {"cell": {"a": 6.969, "c": 3.534}, "sites": [["Zr", "3f", 0.4134, 0, 0], ["Ni", "2d", "1/3", "2/3", 0.5], ["Pd", "1a", 0, 0, 0], ["Al", "3g", 0.7393, 0, 0.5]], "relaxed_in": "r²SCAN", "starting_structure": "a calculated one from the Open Quantum Materials Database"}, "values": {"unscreened_plasma_energy_of_free_electrons_eV": 2.79, "least_unscreened_plasma_energy_over_polarisations_eV": 1.2, "polarisation_of_plasmon_and_onset": "along c", "lowest_plasmon_eV": 16.15, "interband_onset_eV": null, "reflectance_percent": {"450 nm": 58, "550 nm": 59, "633 nm": 59, "650 nm": 59}, "permittivity_at_633_nm": {"ε1": 2.0, "ε2": 31}, "interband_ε2": {"0.5 eV": 25, "0.75 eV": 36, "1 eV": 29, "1.25 eV": 27, "1.5 eV": 26, "2 eV": 29, "3 eV": 15, "5 eV": 10}, "colour_CIELAB": {"L*": 81, "a*": -1, "b*": 2, "C*": 2}, "sunlight_absorbed_by_an_opaque_piece_percent": 43, "daylight_through_a_10_nm_film_percent": 16, "width_of_hyperbolic_range_eV": 0.23, "absorption_of_a_small_sphere_in_water_um2_per_um3": {"400 to 700 nm": 12, "700 to 1350 nm": 3.6}, "mean_interband_ε2_from_800_to_2500_nm": 30}, "ground_state": {"method": "r²SCAN", "program": "dft", "energy_above_hull_meV_per_atom": 15, "magnetic_order": "none"}, "notes_on_the_results": {"notes": ["The free electrons' plasma energy is 2.79 eV (1.2 across c and 4.5 along c). The plasmon is given for light polarised along c, where the crystal conducts best. That polarisation's ε₁ first rises through zero at 1.06 eV, but with an ε₂ of 22 that is too damped to count as a plasmon. The lowest zero that is sharp, or has little loss, is the plasmon at 16.15 eV.", "Up to 8 eV, the mean ε₂ of the transitions between bands has local peaks of 39 at 0.7 eV, 36 at 1.8 eV, 11 at 5.2 eV and 6.6 at 7.2 eV. For light polarised along c, the ε₂ of the transitions between bands is already over 1 at 0.3 eV, the lowest energy that is looked at, so no onset is given. A clear window, in which it stays under 1 just above the plasmon, is looked for only where the plasmon lies under 5 eV.", "At 633 nm, depending on the polarisation, it reflects 62% across c and 52% along c, a contrast of 10 points.", "The absorption of a small sphere of it in water has no strong, clear peak between 0.5 and 5 eV, but rises to 45 μm² per μm³ by 5 eV. The sphere's plasmon needs ε₁ near −3.5 and a small ε₂.", "From 0.3 eV, the lowest energy that is looked at, to 0.53 eV the crystal is hyperbolic: ε₁ is negative for one polarisation and positive for another, and in both larger in size than ε₂. The loss matters least at 0.40 eV, where ε is 55 + 15i across c and −90 + 42i along c. Its upper end is set by the negative ε₁, and just beyond it ε is −27 + 27i along c.", "Its free electrons move almost only along one direction. Such a metal often opens a gap by a Peierls distortion, which needs a larger cell or less symmetry than the relaxation allows."]}, "run_times": {"this_property": ["r²SCAN single point with independent-particle optics (9 atoms, 588 k-points, 126 bands, k·p interpolation between the k-points): 99 s on 4 vCPUs (AMD EPYC)."]}}